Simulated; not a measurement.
{"material": "Sn(100) on TiSi(210) (FeB structure)", "family": "metal films on silicides and a germanide", "design": {"metal": "Sn(100)", "substrate": "TiSi(210)"}, "interface": "Sn(100) on TiSi(210) (FeB structure)", "metal_structure": "β-tin", "model": "A clean film on a clean face, at 0 K. It is strained to a common cell with at least six of its atoms to a layer, and never to a smaller one or a multiple of that, even where the two lattices match, so it usually meets the face at many different sites. The work of adhesion is the work to part them, or twice the metal's surface energy if that is less. The contact angle follows from it by the Young–Dupré equation.", "method": "r²SCAN+rVV10 with PAW at 450 eV, in the DFT code. The learned potential PET-MAD searched for the face's reconstruction and the film's placing, and DFT relaxed the lowest that it found, with the ceramic's lower half held and the film's outer layers rigid. There is no dipole correction. Each material's crystal and surface energy, and an insulator's band edges, were calculated once beforehand, and aren't among this design's timed runs.", "check_against_measurements": {"summary": "No measurement of wetting was found for these crystals, so the values are unchecked. On insulating oxides and halides, the same method's changes were 0.73 J/m² off, against 0.84 for predicting none.", "properties": {}}, "warnings": ["To fit the cell, the film is strained by over 7% in one direction, far more than a thick film would hold. The work to part is that strained film's, while the metal's surface energy, which sets the contact angle and caps the work of adhesion, is the unstrained one."], "work_of_adhesion_J_per_m2": 1.19, "work_to_part_J_per_m2": 1.5, "work_to_part_before_sides_relax_J_per_m2": 1.73, "work_to_part_by_PET_MAD_J_per_m2": 1.21, "given_back_as_sides_relax_J_per_m2": {"film": 0.11, "ceramic": 0.12}, "contact_angle_degrees": 0, "metal_surface_energy_J_per_m2": 0.59, "ceramic_surface_energy_mean_of_both_faces_J_per_m2": 1.82, "first_layer_above_highest_ceramic_atom_angstrom": 2.18, "first_layer_to_nearest_ceramic_atom": {"Sn–Si": {"least_angstrom": 2.64, "mean_angstrom": 2.94, "film_atoms": 16, "film_atoms_near_the_least": 9, "near_means_within_angstrom": 0.35}, "Sn–Ti": {"least_angstrom": 2.89, "mean_angstrom": 3.03, "film_atoms": 16, "film_atoms_near_the_least": 14, "near_means_within_angstrom": 0.35}}, "in_the_top_angstrom_of_a_cell_of_the_bare_face": "4 Si and 4 Ti", "area_angstrom2": 145.5, "film_principal_strains": [0.0755, -0.0866], "angle_as_laid_between_film_shortest_in_plane_bond_and_face_shortest_repeat_degrees": 46.5, "k_mesh": [3, 2, 1], "crystals": ["TiSi is indexed in Pnma, with a = 6.490 Å, b = 3.627 Å, c = 4.982 Å, as DFT relaxed it. It started from the Materials Project's entry mp-7092, which PET-MAD relaxed first."], "structure_relaxed_by_PET_MAD": {"cell_angstrom": [[-9.734, 4.982, 0.0], [-9.734, -9.964, 0.0], [0.0, 0.0, 30.453]], "elements": ["Si", "Si", "Si", "Si", "Si", "Si", "Ti", "Ti", "Ti", "Ti", "Ti", "Ti", "Ti", "Ti", "Ti", "Ti", "Ti", "Ti", "Si", "Si", "Si", "Si", "Si", "Si", "Si", "Si", "Si", "Si", "Si", "Si", "Ti", "Ti", "Ti", "Ti", "Ti", "Ti", "Ti", "Ti", "Ti", "Ti", "Ti", "Ti", "Si", "Si", "Si", "Si", "Si", "Si", "Si", "Si", "Si", "Si", "Si", "Si", "Ti", "Ti", "Ti", "Ti", "Ti", "Ti", "Ti", "Ti", "Ti", "Ti", "Ti", "Ti", "Si", "Si", "Si", "Si", "Si", "Si", "Si", "Si", "Si", "Si", "Si", "Si", "Ti", "Ti", "Ti", "Ti", "Ti", "Ti", "Ti", "Ti", "Ti", "Ti", "Ti", "Ti", "Si", "Si", "Si", "Si", "Si", "Si", "Sn", "Sn", "Sn", "Sn", "Sn", "Sn", "Sn", "Sn", "Sn", "Sn", "Sn", "Sn", "Sn", "Sn", "Sn", "Sn", "Sn", "Sn", "Sn", "Sn", "Sn", "Sn", "Sn", "Sn", "Sn", "Sn", "Sn", "Sn", "Sn", "Sn", "Sn", "Sn", "Sn", "Sn", "Sn", "Sn", "Sn", "Sn", "Sn", "Sn", "Sn", "Sn", "Sn", "Sn", "Sn", "Sn", "Sn", "Sn", "Sn", "Sn", "Sn", "Sn", "Sn", "Sn", "Sn", "Sn", "Sn", "Sn", "Sn", "Sn", "Sn", "Sn", "Sn", "Sn"], "positions_angstrom": [[-17.789, -4.233, 5.5], [-8.055, 0.749, 5.5], [-8.055, -4.233, 5.5], [-12.922, -3.242, 5.5], [-12.922, -8.224, 5.5], [-3.188, -3.242, 5.5], [-15.284, -4.381, 5.908], [-5.55, 0.601, 5.908], [-5.55, -4.381, 5.908], [-10.418, -3.094, 5.908], [-10.418, -8.076, 5.908], [-10.418, 1.888, 5.908], [-7.527, -6.827, 6.324], [-7.527, 3.137, 6.324], [-7.527, -1.845, 6.324], [-12.394, -0.648, 6.324], [-12.394, -5.629, 6.324], [-2.659, -0.648, 6.324], [-9.824, -0.666, 6.177], [-9.824, -5.647, 6.177], [-9.824, 4.316, 6.177], [-14.692, -1.827, 6.176], [-14.692, -6.809, 6.176], [-4.957, -1.827, 6.176], [-10.755, -4.307, 8.049], [-10.755, -9.289, 8.049], [-10.755, 0.675, 8.049], [-15.622, -3.167, 8.049], [-5.888, 1.815, 8.049], [-5.888, -3.167, 8.049], [-13.062, -3.128, 8.169], [-13.062, -8.11, 8.169], [-3.328, -3.128, 8.169], [-17.929, -4.345, 8.169], [-8.194, 0.637, 8.169], [-8.194, -4.345, 8.169], [-10.189, -1.851, 8.676], [-10.189, -6.833, 8.676], [-10.189, 3.131, 8.676], [-15.056, -0.64, 8.676], [-15.056, -5.622, 8.676], [-5.322, -0.64, 8.676], [-12.492, -0.722, 8.822], [-12.492, -5.704, 8.822], [-2.758, -0.722, 8.822], [-7.625, -6.751, 8.822], [-7.625, 3.213, 8.822], [-7.625, -1.769, 8.822], [-8.548, -8.212, 10.461], [-8.557, 1.759, 10.457], [-8.548, -3.226, 10.466], [-13.42, -4.248, 10.452], [-3.68, 0.743, 10.462], [-13.416, 0.735, 10.477], [-15.731, -3.132, 10.639], [-5.99, 1.862, 10.607], [-5.995, -3.13, 10.624], [-10.855, -4.355, 10.611], [-10.86, -9.328, 10.634], [-10.866, 0.637, 10.631], [-12.815, -1.858, 11.098], [-12.811, -6.824, 11.122], [-3.085, -1.851, 11.107], [-7.947, -5.62, 11.098], [-17.682, -5.632, 11.102], [-7.954, -0.639, 11.092], [-15.131, -0.697, 11.259], [-15.128, -5.687, 11.258], [-5.393, -0.708, 11.239], [-10.263, -1.789, 11.25], [-10.257, -6.769, 11.251], [-10.271, 3.192, 11.266], [-11.192, -3.216, 12.958], [-11.183, -8.131, 12.998], [-11.189, 1.806, 13.032], [-16.046, -4.315, 13.031], [-6.347, 0.709, 12.914], [-6.307, -4.283, 13.022], [-8.629, -8.152, 13.007], [-8.651, 1.832, 12.998], [-8.62, -3.151, 13.025], [-13.499, -4.334, 12.986], [-3.768, 0.691, 13.017], [-13.493, 0.653, 13.06], [-15.446, -1.887, 13.493], [-15.485, -6.874, 13.512], [-5.741, -1.84, 13.506], [-10.606, -0.637, 13.506], [-10.57, -5.605, 13.517], [-0.914, -0.587, 13.531], [-12.942, -1.773, 13.668], [-12.944, -6.73, 13.765], [-3.224, -1.724, 13.692], [-8.046, -5.756, 13.686], [-17.854, -5.712, 13.678], [-8.085, -0.727, 13.658], [-2.773, 0.674, 15.858], [-7.592, 2.992, 16.007], [-9.03, 0.334, 16.006], [-4.238, -2.594, 16.067], [-10.381, -2.774, 15.687], [-15.201, -0.446, 15.994], [-11.481, -6.443, 16.199], [-16.457, -3.337, 15.878], [-5.691, 0.528, 15.601], [-10.815, 3.061, 16.093], [-12.064, 0.102, 15.933], [-7.29, -2.42, 15.948], [-13.328, -3.077, 16.041], [-8.685, -5.176, 16.186], [-14.476, -5.798, 16.043], [-9.552, -8.87, 15.842], [-4.704, 3.444, 19.024], [0.096, 0.998, 18.979], [-10.793, 2.89, 19.052], [-5.998, 0.404, 18.975], [-12.093, -0.243, 18.987], [-7.161, -2.665, 19.02], [-13.291, -3.24, 19.085], [-8.45, -5.959, 19.138], [-2.9, 0.955, 18.983], [-7.699, 3.572, 19.076], [-9.006, 0.419, 19.072], [-4.078, -2.057, 19.08], [-10.164, -2.685, 18.954], [-15.14, -0.204, 19.02], [-11.446, -5.674, 19.071], [-16.267, -3.356, 18.987], [-3.064, 0.484, 22.019], [-7.931, 2.975, 22.019], [-9.148, -0.139, 22.019], [-4.281, -2.63, 22.019], [-10.365, -3.252, 22.019], [-15.232, -0.761, 22.019], [-11.581, -6.366, 22.019], [-16.449, -3.875, 22.019], [-5.802, 0.951, 22.019], [-10.669, 3.442, 22.019], [-11.886, 0.328, 22.019], [-7.018, -2.163, 22.019], [-13.102, -2.785, 22.019], [-8.235, -5.276, 22.019], [-14.319, -5.899, 22.019], [-9.452, -8.39, 22.019], [-4.889, 3.286, 24.953], [-0.022, 0.795, 24.953], [-10.973, 2.664, 24.953], [-6.106, 0.173, 24.953], [-12.19, -0.45, 24.953], [-7.323, -2.941, 24.953], [-13.407, -3.564, 24.953], [-8.539, -6.055, 24.953], [-2.76, 1.262, 24.953], [-7.627, 3.753, 24.953], [-8.844, 0.64, 24.953], [-3.977, -1.851, 24.953], [-10.06, -2.474, 24.953], [-14.928, 0.017, 24.953], [-11.277, -5.588, 24.953], [-16.144, -3.097, 24.953]]}, "structure_relaxed_by_DFT": {"cell_angstrom": [[-9.734, 4.982, 0.0], [-9.734, -9.964, 0.0], [0.0, 0.0, 30.453]], "elements": ["Si", "Si", "Si", "Si", "Si", "Si", "Ti", "Ti", "Ti", "Ti", "Ti", "Ti", "Ti", "Ti", "Ti", "Ti", "Ti", "Ti", "Si", "Si", "Si", "Si", "Si", "Si", "Si", "Si", "Si", "Si", "Si", "Si", "Ti", "Ti", "Ti", "Ti", "Ti", "Ti", "Ti", "Ti", "Ti", "Ti", "Ti", "Ti", "Si", "Si", "Si", "Si", "Si", "Si", "Si", "Si", "Si", "Si", "Si", "Si", "Ti", "Ti", "Ti", "Ti", "Ti", "Ti", "Ti", "Ti", "Ti", "Ti", "Ti", "Ti", "Si", "Si", "Si", "Si", "Si", "Si", "Si", "Si", "Si", "Si", "Si", "Si", "Ti", "Ti", "Ti", "Ti", "Ti", "Ti", "Ti", "Ti", "Ti", "Ti", "Ti", "Ti", "Si", "Si", "Si", "Si", "Si", "Si", "Sn", "Sn", "Sn", "Sn", "Sn", "Sn", "Sn", "Sn", "Sn", "Sn", "Sn", "Sn", "Sn", "Sn", "Sn", "Sn", "Sn", "Sn", "Sn", "Sn", "Sn", "Sn", "Sn", "Sn", "Sn", "Sn", "Sn", "Sn", "Sn", "Sn", "Sn", "Sn", "Sn", "Sn", "Sn", "Sn", "Sn", "Sn", "Sn", "Sn", "Sn", "Sn", "Sn", "Sn", "Sn", "Sn", "Sn", "Sn", "Sn", "Sn", "Sn", "Sn", "Sn", "Sn", "Sn", "Sn", "Sn", "Sn", "Sn", "Sn", "Sn", "Sn", "Sn", "Sn"], "positions_angstrom": [[-17.789, -4.233, 5.5], [-8.055, 0.749, 5.5], [-8.055, -4.233, 5.5], [-12.922, -3.242, 5.5], [-12.922, -8.224, 5.5], [-3.188, -3.242, 5.5], [-15.284, -4.381, 5.908], [-5.55, 0.601, 5.908], [-5.55, -4.381, 5.908], [-10.418, -3.094, 5.908], [-10.418, -8.076, 5.908], [-10.418, 1.888, 5.908], [-7.527, -6.827, 6.324], [-7.527, 3.137, 6.324], [-7.527, -1.845, 6.324], [-12.394, -0.648, 6.324], [-12.394, -5.629, 6.324], [-2.659, -0.648, 6.324], [-9.824, -0.666, 6.177], [-9.824, -5.647, 6.177], [-9.824, 4.316, 6.177], [-14.692, -1.827, 6.176], [-14.692, -6.809, 6.176], [-4.957, -1.827, 6.176], [-10.755, -4.307, 8.049], [-10.755, -9.289, 8.049], [-10.755, 0.675, 8.049], [-15.622, -3.167, 8.049], [-5.888, 1.815, 8.049], [-5.888, -3.167, 8.049], [-13.062, -3.128, 8.169], [-13.062, -8.11, 8.169], [-3.328, -3.128, 8.169], [-17.929, -4.345, 8.169], [-8.194, 0.637, 8.169], [-8.194, -4.345, 8.169], [-10.189, -1.851, 8.676], [-10.189, -6.833, 8.676], [-10.189, 3.131, 8.676], [-15.056, -0.64, 8.676], [-15.056, -5.622, 8.676], [-5.322, -0.64, 8.676], [-12.492, -0.722, 8.822], [-12.492, -5.704, 8.822], [-2.758, -0.722, 8.822], [-7.625, -6.751, 8.822], [-7.625, 3.213, 8.822], [-7.625, -1.769, 8.822], [-8.581, -8.202, 10.452], [-8.591, 1.769, 10.44], [-8.577, -3.212, 10.463], [-13.451, -4.254, 10.444], [-3.712, 0.734, 10.457], [-13.448, 0.728, 10.466], [-15.758, -3.13, 10.65], [-6.022, 1.862, 10.621], [-6.02, -3.122, 10.634], [-10.885, -4.349, 10.62], [-10.891, -9.325, 10.643], [-10.895, 0.64, 10.636], [-12.866, -1.853, 11.077], [-12.86, -6.825, 11.107], [-3.134, -1.854, 11.092], [-7.994, -5.61, 11.075], [-17.734, -5.623, 11.092], [-7.999, -0.627, 11.075], [-15.174, -0.686, 11.25], [-15.173, -5.681, 11.244], [-5.434, -0.7, 11.245], [-10.304, -1.788, 11.245], [-10.298, -6.768, 11.243], [-10.313, 3.188, 11.26], [-11.259, -3.207, 12.932], [-11.224, -8.121, 12.967], [-11.237, 1.807, 13.015], [-16.092, -4.313, 13.019], [-6.408, 0.717, 12.916], [-6.364, -4.28, 13.007], [-8.677, -8.146, 12.996], [-8.7, 1.845, 12.972], [-8.689, -3.135, 13.028], [-13.553, -4.34, 12.978], [-3.827, 0.7, 13.017], [-13.548, 0.642, 13.043], [-15.498, -1.878, 13.452], [-15.525, -6.867, 13.478], [-5.789, -1.83, 13.509], [-10.656, -0.638, 13.486], [-10.621, -5.59, 13.5], [-0.952, -0.588, 13.507], [-12.986, -1.779, 13.652], [-12.969, -6.743, 13.747], [-3.257, -1.722, 13.668], [-8.094, -5.748, 13.65], [-17.889, -5.709, 13.668], [-8.128, -0.715, 13.644], [-2.751, 0.679, 15.81], [-7.537, 2.913, 15.953], [-9.074, 0.325, 15.98], [-4.226, -2.558, 16.042], [-10.334, -2.816, 15.656], [-15.179, -0.408, 15.937], [-11.52, -6.42, 16.182], [-16.437, -3.27, 15.863], [-5.659, 0.482, 15.6], [-10.798, 3.024, 16.049], [-12.084, 0.091, 15.917], [-7.292, -2.498, 15.916], [-13.245, -3.11, 16.016], [-8.662, -5.256, 16.182], [-14.485, -5.749, 15.993], [-9.547, -8.871, 15.795], [-4.691, 3.478, 18.952], [0.085, 0.98, 18.862], [-10.78, 2.902, 18.989], [-5.994, 0.455, 18.834], [-12.107, -0.231, 18.912], [-7.125, -2.629, 18.931], [-13.281, -3.165, 19.012], [-8.46, -6.047, 19.098], [-2.923, 0.909, 18.911], [-7.692, 3.525, 18.974], [-9.035, 0.374, 18.989], [-4.08, -2.063, 19.022], [-10.145, -2.717, 18.856], [-15.18, -0.228, 18.957], [-11.444, -5.641, 19.018], [-16.257, -3.429, 18.902], [-3.066, 0.484, 21.96], [-7.933, 2.975, 21.96], [-9.15, -0.138, 21.96], [-4.283, -2.629, 21.96], [-10.367, -3.252, 21.96], [-15.234, -0.761, 21.96], [-11.583, -6.366, 21.96], [-16.451, -3.875, 21.96], [-5.804, 0.951, 21.96], [-10.671, 3.442, 21.96], [-11.888, 0.329, 21.96], [-7.02, -2.162, 21.96], [-13.104, -2.785, 21.96], [-8.237, -5.276, 21.96], [-14.321, -5.899, 21.96], [-9.454, -8.39, 21.96], [-4.891, 3.287, 24.894], [-0.024, 0.796, 24.894], [-10.975, 2.664, 24.894], [-6.108, 0.173, 24.894], [-12.192, -0.45, 24.894], [-7.325, -2.941, 24.894], [-13.409, -3.563, 24.894], [-8.541, -6.054, 24.894], [-2.762, 1.263, 24.894], [-7.629, 3.754, 24.894], [-8.846, 0.64, 24.894], [-3.979, -1.851, 24.894], [-10.062, -2.474, 24.894], [-14.93, 0.017, 24.894], [-11.279, -5.587, 24.894], [-16.146, -3.096, 24.894]]}, "work_of_adhesion_is_capped": "The calculated work to part is larger than the metal's own work of cohesion, so the work of adhesion is the latter. The work to part is the interface's, and a margin of under about 0.1 J/m² doesn't settle which would break first.", "run_times": ["search of a film's placings with PET-MAD (160 atoms): 169 s on 16 vCPUs (AMD EPYC).", "r²SCAN+rVV10 relaxation of a slab, 5 runs (64 to 160 atoms): 76 to 1,244 s each on 16 vCPUs (AMD EPYC, Intel Xeon)."]}